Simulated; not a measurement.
{"formula": "Al2Se2ICl", "space_group": "Cm", "property": "spin–orbit splittings at the band edges", "method": {"name": "r²SCAN with spin–orbit coupling", "program": "dft", "known_error": "In our tests on 11 semiconductors with no atom heavier than tellurium, r²SCAN's split-off energies were typically 5% under the measured ones (in Carrier and Wei, arXiv:cond-mat/0403409), while its gaps are usually too narrow, and its spin splittings have had only one test against measurement (Sakano et al., arXiv:1205.3005)."}, "notes": ["The bands, and so the gap, were made self-consistent with spin–orbit coupling, with no atom moved.", "Coordinates of k are in the reciprocal axes of the conventional cell.", "The remaining notes are on the crystal's structure and ground state.", "The gap in r²SCAN+rVV10 is typically 20 to 30% too narrow, by our tests."], "values": {"r²SCAN_gap_without_the_coupling_eV": 2.4, "r²SCAN_gap_with_the_coupling_eV": 2.3, "valence_top_at": "Γ", "conduction_bottom_at": "near k = (0.48, 0, 0.02)", "valence_spin_splitting_meV": 0, "valence_spin_splitting_coefficient_α_eV_Å": 0.11, "conduction_spin_splitting_meV": 2}, "structure": {"cell": {"a": 14.69, "b": 3.853, "c": 7.045, "beta": 116.89}, "sites": [["Al", "2a", 0, 0, 0], ["Al", "2a", 0.3549, 0, 0.0969], ["Se", "2a", 0.5404, 0, 0.2363], ["Se", "2a", 0.8127, 0, 0.8603], ["I", "2a", 0.2943, 0, 0.3716], ["Cl", "2a", 0.0582, 0, 0.7768]], "relaxed_in": "r²SCAN+rVV10", "starting_structure": "a calculated one from the Open Quantum Materials Database"}, "ground_state": {"method": "r²SCAN+rVV10", "program": "dft", "energy_above_hull_meV_per_atom": 26, "magnetic_order": "none"}, "notes_on_the_results": {"notes": ["Without the coupling, neither edge is a threefold level that lies clear of the other bands, so no split-off energy is given.", "Spins at the valence edge: the band's two branches lie within 1 meV of each other. Near Γ they part by 2αk, with a linear coefficient α of 0.11 eV Å along [0 1 0] and next to nothing across it. The spins keep mostly to one axis, along [1 0 −2]. Their component along it makes up 95% of their squared length, with each direction of k weighted by its splitting squared. Rashba's pattern makes up 51% of the spins' squared length, with the same weights.", "Spins at the conduction edge: the band's two branches lie 1.6 meV apart. The edge is a valley away from the k-points at which time reversal makes them meet, so it has no linear coefficient."]}, "run_times": {"this_property": ["r²SCAN single point, 2 runs (6 atoms): 8 s (48 k-points) and 26 s (240 k-points) on 4 vCPUs (Intel Xeon).", "r²SCAN single point with band energies, 2 runs (6 atoms, 48 k-points): 12 s (bands at 16 k-points) and 23 s (bands at 104 k-points) on 4 vCPUs (Intel Xeon).", "r²SCAN+SOC single point with band energies (6 atoms, 48 k-points, with a search for the band edges over many further k-points): 27 s on 16 vCPUs (Intel Xeon).", "Together these used 12 vCPU-minutes."]}}